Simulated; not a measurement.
{"formula": "CrNi15Cu4", "space_group": "P4/mmm", "property": "electric field gradients and quadrupole couplings", "method": {"name": "r²SCAN", "program": "our DFT code", "known_error": "In our tests on 74 crystals, none a known magnet or with a U, 83 quadrupole couplings lay typically 10% from the measured ones, but small ones can be far off, and in four salts with nearly degenerate d orbitals Fe's Mössbauer splittings were mostly 1.6 to 3 times too large."}, "notes": ["The gradients are for atoms at rest. Vzz is the tensor's principal value of largest size. A coupling is the size of eQVzz/h, for the isotope's tabulated quadrupole moment Q (Stone, IAEA, INDC(NDS)-0833, 2021). A site's number counts its element's sites in the structure's order.", "The remaining notes are on the crystal's structure and ground state.", "r²SCAN puts the magnetic metals Cr, Fe and Co too low in energy beside many of their compounds, so one that has been made can seem unstable, most of all where that element is among its competing phases.", "A non-collinear magnetic order, of which none was calculated, may be lower.", "r²SCAN can give a metal moments that are too large, or that the real one lacks, and can choose the wrong order."], "caution": "Some of these results are doubtful; see the notes after them.", "values": {"sites": {"Cr": {"Vzz_1e21_V_per_m2": 1.08, "asymmetry": 0.0, "isotope": "53Cr", "quadrupole_coupling_size_MHz": 3.91, "highest_NQR_line_MHz": 1.96}, "Ni1": {"Vzz_1e21_V_per_m2": -1.67, "asymmetry": 0.4, "isotope": "61Ni", "quadrupole_coupling_size_MHz": 6.53, "highest_NQR_line_MHz": 3.35}, "Ni2": {"Vzz_1e21_V_per_m2": 1.59, "asymmetry": 0.08, "isotope": "61Ni", "quadrupole_coupling_size_MHz": 6.24, "highest_NQR_line_MHz": 3.12}, "Ni3": {"Vzz_1e21_V_per_m2": 2.0, "asymmetry": 0.0, "isotope": "61Ni", "quadrupole_coupling_size_MHz": 7.82, "highest_NQR_line_MHz": 3.91}, "Ni4": {"Vzz_1e21_V_per_m2": 1.5, "asymmetry": 0.09, "isotope": "61Ni", "quadrupole_coupling_size_MHz": 5.88, "highest_NQR_line_MHz": 2.95}, "Ni5": {"Vzz_1e21_V_per_m2": -0.4, "asymmetry": 0.13, "isotope": "61Ni", "quadrupole_coupling_size_MHz": 1.58, "highest_NQR_line_MHz": 0.793}, "Ni6": {"Vzz_1e21_V_per_m2": 1.54, "asymmetry": 0.21, "isotope": "61Ni", "quadrupole_coupling_size_MHz": 6.04, "highest_NQR_line_MHz": 3.04}, "Cu1": {"Vzz_1e21_V_per_m2": 0.4, "asymmetry": 0.0, "Vzz_axis": "along c", "isotope": "63Cu", "quadrupole_coupling_size_MHz": 2.13, "highest_NQR_line_MHz": 1.07}, "Cu2": {"Vzz_1e21_V_per_m2": 0.05, "asymmetry": 0.0, "Vzz_axis": "along c", "isotope": "63Cu", "quadrupole_coupling_size_MHz": 0.28, "highest_NQR_line_MHz": 0.14}}}, "structure": {"cell": {"a": 3.504, "c": 17.51}, "sites": [["Cr", "1a", 0, 0, 0], ["Ni", "1c", 0.5, 0.5, 0], ["Ni", "2e", 0, 0.5, 0.5], ["Ni", "2h", 0.5, 0.5, 0.201], ["Ni", "2h", 0.5, 0.5, 0.4004], ["Ni", "4i", 0, 0.5, 0.1009], ["Ni", "4i", 0, 0.5, 0.3008], ["Cu", "2g", 0, 0, 0.2015], ["Cu", "2g", 0, 0, 0.4004]], "relaxed_in": "r²SCAN", "starting_structure": "a calculated one from the Alexandria database"}, "ground_state": {"method": "r²SCAN", "program": "our DFT code", "energy_above_hull_meV_per_atom": 47, "magnetic_order": "ferrimagnetic", "kind_of_order_is_decided_in_this_method": false}, "notes_on_the_results": {"notes": ["At Cu2, a coarser mesh of k-points changes the gradient by 16%.", "By Löwdin's projections, Cu1's d orbitals hold 9.74 electrons, and dxy + dx²−y² − (dxz + dyz)/2 − dz² is 0.00, with z along the axis of Vzz; Cu2's d orbitals hold 9.73 electrons, and dxy + dx²−y² − (dxz + dyz)/2 − dz² is 0.00, with z along the axis of Vzz. These counts move charge from anions to cations, so they compare only between sites with like neighbours, and to about 0.03 electron. A positive imbalance makes Vzz more positive, but uneven p orbitals, which aren't counted, often outweigh it.", "The gradient at Ni1, Ni2, Ni3, Ni4, Ni5 and Ni6 is less sure than the known error says. In our repeats of gradients over 0.3 × 10²¹ V/m² that passed our other checks, our DFT code's and VASP's sizes differed by over a quarter at 17 of 48 sites of Ni and 12 of 44 of Ir, against 4% of all others.", "At Cr, Ni1, Ni2, Ni3, Ni4, Ni5 and Ni6, a coarser mesh of k-points may change the gradient by up to a quarter, or by 0.04 × 10²¹ V/m² where it is small.", "The gradients are those of the magnetic state, whose order, uneven filling of the orbitals or slight distortion can give a site a gradient or an asymmetry that the structure's symmetry forbids. Where it makes a site's atoms differ, the largest is given. Vzz runs from +0.05 to +0.40 at Cu1, from −0.031 to +0.053 at Cu2 and from +0.17 to +1.08 at Cr. An NQR line leaves out the hyperfine field of that order, which would split it.", "The remaining notes are on the crystal's structure and ground state.", "The magnetic order is undecided, since the lowest states are too close to rank with confidence."]}, "run_times": {"this_property": ["Our DFT code, r²SCAN single point with electric field gradients, 2 runs (40 atoms, spin-polarised): 4.3 min (144 k-points) and 9.7 min (256 k-points) on 16 vCPUs (Intel Xeon).", "Our DFT code, r²SCAN single point (40 atoms, 512 k-points, spin-polarised): 16 min on 16 vCPUs (Intel Xeon).", "Together these used 8.1 vCPU-hours."]}}